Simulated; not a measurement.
{"formula": "Ba2CoCuN", "space_group": "P4/mmm", "property": "altermagnetism and spin splitting", "method": {"name": "r²SCAN", "program": "dft", "known_error": "Its classing of a given order agreed with a second analysis for all 137 antiferromagnets in our tests, so it is as sure as the calculated order and structure."}, "notes": ["The remaining notes are on the crystal's structure and ground state.", "r²SCAN can give a metal moments that are too large, or that the real one lacks, and can choose the wrong order.", "r²SCAN puts the magnetic metals Cr, Fe and Co too low in energy beside many of their compounds, so this crystal's energy above the hull may be too high."], "structure": {"cell": {"a": 5.723, "c": 3.559}, "sites": [["Ba", "2e", 0, 0.5, 0.5], ["Co", "1a", 0, 0, 0], ["Cu", "1c", 0.5, 0.5, 0], ["N", "1b", 0, 0, 0.5]], "relaxed_in": "r²SCAN", "starting_structure": "a calculated one from the Alexandria database"}, "values": {"is_altermagnet": false, "largest_spin_moment_within_a_sphere_μB": 1.37}, "ground_state": {"method": "r²SCAN", "program": "dft", "energy_above_hull_meV_per_atom": 83, "magnetic_order": "antiferromagnetic"}, "notes_on_the_results": {"notes": ["In the calculated order, spins are opposed in all of the Co–Co pairs at 3.56 Å. The real crystal's pattern can be another.", "It isn't an altermagnet, since a translation takes one spin's atoms to the other's, which makes the two spins' bands the same at every k-point. None of the orders that were searched is one."]}}